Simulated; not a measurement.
{"formula": "CuGaI2Br2", "space_group": "P1", "property": "refractive index and optical absorption", "method": {"name": "r²SCAN+rVV10 by independent particles, moved to HSE06's gap, without excitons, local fields, phonons or spin–orbit coupling", "program": "dft", "known_error": "In our tests on 54 crystals with direct gaps over 1.2 eV, it missed the refractive index measured below the gap by 3% on average, while Abbe numbers were about a quarter too high, and absorption near the edge was often only half the measured."}, "notes": ["If p, d or f levels of I form a band edge, spin–orbit coupling mixes them, which can brighten a weak or forbidden transition, though not one that parity forbids, and can shrink the spread between polarisations.", "The onsets share the error of HSE06's gap. In our tests on 80 compounds of Cu or Ag, HSE06 missed the measured gap by 0.35 eV on average, and was usually too narrow.", "The remaining notes are on the crystal's structure and ground state.", "r²SCAN binds monovalent Cu in halides too weakly against divalent Cu and the metal, by 0.3 to 0.5 eV for each Cu atom in our tests against measurement. So it makes the real CuCl, CuBr and CuI unstable, and halides with less Cu too stable.", "r²SCAN+rVV10 puts Cu's and Ag's filled d levels too high, so such a compound's gap is typically 1 to 2 eV too narrow, and can close."], "caution": "Some of these results are doubtful; see the notes after them.", "structure": {"cell": {"a": 5.846, "b": 5.867, "c": 6.816, "alpha": 114.3, "beta": 113.63, "gamma": 90.45}, "sites": [["Cu", "1a", 0, 0, 0], ["Ga", "1a", 0.7553, 0.2359, 0.5004], ["I", "1a", 0.138, 0.6125, 0.7552], ["I", "1a", 0.3856, 0.3739, 0.2442], ["Br", "1a", 0.6378, 0.1209, 0.7476], ["Br", "1a", 0.8658, 0.8814, 0.2507]], "relaxed_in": "r²SCAN+rVV10", "starting_structure": "a calculated one from the Open Quantum Materials Database"}, "values": {"refractive_index_at_long_wavelengths": 2.07, "electronic_permittivity": 4.29, "refractive_index_at_589_nm": 2.16, "refractive_index_at_589_nm_by_polarisation": {"at 29° from a": 2.12, "at 9° from b": 2.15, "at 60° from c": 2.22}, "birefringence_at_long_wavelengths": 0.084, "birefringence_at_589_nm": 0.108, "abbe_number": 15, "onset_of_direct_absorption_at_1_per_μm_eV": 3.21, "onset_above_band_gap_eV": 0.06, "onset_of_direct_absorption_at_10_per_μm_eV": 3.51, "direct_absorption_at_589_nm_per_μm": 0, "efficiency_of_an_ideal_solar_cell_0.5_μm_thick_by_direct_absorption_percent": 2.8}, "ground_state": {"method": "r²SCAN+rVV10", "program": "dft", "energy_above_hull_meV_per_atom": 6, "magnetic_order": "none"}, "notes_on_the_results": {"notes": ["Every transition is moved up by 1.03 eV, which makes the least direct gap 3.15 eV, as in HSE06. That is also its band gap.", "The transition across r²SCAN+rVV10's least direct gap, at Γ, is weak: its Kane energy 2|p|²/m is 0.80 eV, as a mean over polarisations. The first transition at that point whose mean Kane energy is 1 eV or more lies 0.07 eV higher.", "Some polarisation reaches 1 per μm at 3.16 eV, and at 3.25 eV all of them do, a spread of 0.09 eV. The first polarisation lies at 19° from c and the last at 42° from b, 83° apart.", "Up to 10 eV, the mean ε₂, smoothed by 0.1 eV, has peaks of 2.8 at 3.7 eV, 4.4 at 5.7 eV and 7.6 at 8.4 eV.", "Sunlight (AM1.5G) offers 1.2 mA/cm² above the band gap of 3.15 eV, of which a film 500 nm thick on a mirror, with no reflection at its front, absorbs 1.1. With only the radiative loss of a perfect absorber with that gap, a film's efficiency would be 2.8%.", "Spin–orbit coupling, which is left out, narrows the least direct gap by 0.17 eV, and may move the onsets by as much."]}, "run_times": {"this_property": ["HSE06 single point with band energies (6 atoms, 4×4×4 k-mesh, bands at 1 k-point): 25 s on 16 vCPUs (Intel Xeon).", "r²SCAN+rVV10 single point with independent-particle optics (6 atoms, 100 k-points, 74 bands, k·p interpolation between the k-points): 1.8 min on 4 vCPUs (Intel Xeon).", "r²SCAN+rVV10 single point with independent-particle optics (6 atoms, 100 k-points, 1 k-point for the optics, 13 empty bands): 82 s on 4 vCPUs (Intel Xeon).", "Together these used 19 vCPU-minutes."]}}